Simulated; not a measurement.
{"material": "amorphous B₂Hf₂O₇ on InAs", "family": "amorphous insulators on silicon, germanium and other cubic channels", "design": {"channel": "InAs", "host": "B", "guest": "Hf", "share": 0.5, "nitrogen": 0}, "what": "one periodic stack of amorphous B₂Hf₂O₇ and InAs(001), with two interfaces", "formula": "Hf30In48As40B30O117", "method": "A stack is periodic, with two abrupt interfaces on InAs(001), and has no native oxide, interlayer, hydrogen or fixed charge. Both of the channel's faces end in In. The insulator has just enough extra anions to take the electrons of the faces' cut bonds. The insulator was melted and quenched between the faces by the learned potential PET-MAD, with every mass set to 25 u, under restraints that keep the channel whole, its back bonds free of anions, the anions apart and the film unpolarised. Then r²SCAN relaxed it for up to about eight steps at one k-point, with the channel's inner planes held, and lined up the two sides by the potentials at their atoms. The insulator's edges are medians over 6 cells of the glass alone, which PET-MAD quenched and r²SCAN relaxed. They are from PBE0 with 1/ε∞ of exact exchange, in one snapshot of PET-MAD's zero-point and 300 K vibrations. The channel's edges are HSE06's at r²SCAN's lattice, with the valence edge raised as spin–orbit coupling raises r²SCAN's. The code is our DFT code, but for the channel's lattice and spin–orbit shift and the glass's ε∞, which are VASP's.", "check_against_measurements": {"summary": "This method failed its check, against internal photoemission from one group on 12 channels and photoemission from seven groups on silicon. Between channels, a change in the insulator's conduction edge over the channel's valence edge was 0.68 eV off (root mean square), where 0.5 was allowed and predicting no change gives 0.70. A change of insulator was 0.69 eV off for electrons, against 0.64, and 0.87 for holes, against 0.92. Without silica, both were about twice as far off as predicting no change. Against internal photoemission, the conduction edges of insulators other than silica lay 0.5 eV too low on silicon, on average, and 0.5 eV too high on germanium. Barriers for holes were 0.7 eV too high on average, and Al₂O₃'s and HfO₂'s on silicon 0.9 to 2.3 eV too high. Nine of the alloy channels weren't compared, SiGe among them. The channel's gap, which the barrier for electrons subtracts, is unchecked, as are the density, the permittivity and the bonds.", "properties": {}}, "caveats": ["The potential feels no long-range field, and it sets where the ions near the interface end up, and so the interface's dipole. Melting eight pairs again in r²SCAN moved their mean barriers by up to 0.7 eV, and the standard errors leave that out.", "A stack has a gap if r²SCAN gives it over 0.3 eV at its one k-point. The others are averaged in, and the mean is unsound if they are the majority.", "By our own rule, a cell is partly crystallised if its cations' strongest Bragg peak is over half a perfect crystal's. Glassy ones have 0.15 to 0.4 of it, and some lie between.", "The hybrid's gaps of these glasses can miss those of real films by about 2 eV either way. Silica's is 9.9 eV against a measured 8.9 (Afanas'ev and Stesmans, 2000)."], "this_stack": {"electron_barrier_ev": 4.287, "hole_barrier_ev": 2.801, "r2scan_gap_at_one_k_point_ev": 1.269}, "mean_of_all_stacks": {"electron_barrier_ev": 4.048, "hole_barrier_ev": 3.04, "percent_with_a_gap": 100.0}, "partly_crystallised": false, "strongest_bragg_peak_of_the_cations": 0.165, "mean_atom_of_the_channel_faces": {"bonds_to_insulator_anions": 2.688, "bonds_to_insulator_cations": 0.062, "bonds_along_the_face": 0.0, "share_with_under_four_bonds": 0.0}, "largest_force_left_ev_angstrom": 0.076, "quench_ps": 13.8, "structure_from_learned_potential": {"lattice_angstrom": [[12.219, 0.0, 0.0], [0.0, 12.219, 0.0], [0.0, 0.0, 33.697]], "sites_fractional": [["In", 0.0096, 0.0157, 0.4478], ["In", 0.2469, 0.2248, 0.4472], ["In", 0.9921, 0.4944, 0.4529], ["In", 0.2471, 0.7438, 0.4504], ["In", 0.4959, 0.9938, 0.4446], ["In", 0.7406, 0.3153, 0.4563], ["In", 0.538, 0.5184, 0.4588], ["In", 0.7636, 0.7596, 0.4612], ["As", 0.1244, 0.3713, 0.4096], ["As", 0.3819, 0.1245, 0.4006], ["As", 0.1263, 0.8754, 0.4067], ["As", 0.3835, 0.6178, 0.4121], ["As", 0.628, 0.3991, 0.3998], ["As", 0.8634, 0.1414, 0.4124], ["As", 0.6405, 0.8737, 0.4091], ["As", 0.8786, 0.6341, 0.4105], ["In", 0.9965, 0.2469, 0.3632], ["In", 0.249, 0.9981, 0.3603], ["In", 0.0018, 0.7518, 0.3621], ["In", 0.2528, 0.5007, 0.3642], ["In", 0.5073, 0.2576, 0.3601], ["In", 0.7571, 0.0068, 0.3634], ["In", 0.5033, 0.749, 0.3647], ["In", 0.7631, 0.5151, 0.3596], ["As", 0.125, 0.125, 0.3173], ["As", 0.375, 0.375, 0.3173], ["As", 0.125, 0.625, 0.3173], ["As", 0.375, 0.875, 0.3173], ["As", 0.625, 0.125, 0.3173], ["As", 0.875, 0.375, 0.3173], ["As", 0.625, 0.625, 0.3173], ["As", 0.875, 0.875, 0.3173], ["In", 0.0, 0.0, 0.272], ["In", 0.25, 0.25, 0.272], ["In", 0.0, 0.5, 0.272], ["In", 0.25, 0.75, 0.272], ["In", 0.5, 0.0, 0.272], ["In", 0.75, 0.25, 0.272], ["In", 0.5, 0.5, 0.272], ["In", 0.75, 0.75, 0.272], ["As", 0.125, 0.375, 0.2266], ["As", 0.375, 0.125, 0.2266], ["As", 0.125, 0.875, 0.2266], ["As", 0.375, 0.625, 0.2266], ["As", 0.625, 0.375, 0.2266], ["As", 0.875, 0.125, 0.2266], ["As", 0.625, 0.875, 0.2266], ["As", 0.875, 0.625, 0.2266], ["In", 0.0, 0.25, 0.1813], ["In", 0.25, 0.0, 0.1813], ["In", 0.0, 0.75, 0.1813], ["In", 0.25, 0.5, 0.1813], ["In", 0.5, 0.25, 0.1813], ["In", 0.75, 0.0, 0.1813], ["In", 0.5, 0.75, 0.1813], ["In", 0.75, 0.5, 0.1813], ["As", 0.125, 0.125, 0.136], ["As", 0.375, 0.375, 0.136], ["As", 0.125, 0.625, 0.136], ["As", 0.375, 0.875, 0.136], ["As", 0.625, 0.125, 0.136], ["As", 0.875, 0.375, 0.136], ["As", 0.625, 0.625, 0.136], ["As", 0.875, 0.875, 0.136], ["In", 0.9973, 0.0047, 0.0892], ["In", 0.256, 0.2462, 0.0894], ["In", 0.9968, 0.4984, 0.0891], ["In", 0.2439, 0.7578, 0.0917], ["In", 0.4939, 0.0075, 0.0906], ["In", 0.7508, 0.2524, 0.0881], ["In", 0.5075, 0.4915, 0.0915], ["In", 0.7605, 0.7421, 0.0927], ["As", 0.1313, 0.3741, 0.0452], ["As", 0.3808, 0.1314, 0.0391], ["As", 0.1299, 0.8856, 0.0445], ["As", 0.3705, 0.6178, 0.0544], ["As", 0.6294, 0.3871, 0.0374], ["As", 0.868, 0.1232, 0.042], ["As", 0.6211, 0.8647, 0.0544], ["As", 0.8666, 0.6192, 0.0425], ["In", 0.0056, 0.2552, 0.0004], ["In", 0.2635, 0.9944, 0.9934], ["In", 0.0045, 0.7483, 0.0056], ["In", 0.2429, 0.5167, 0.004], ["In", 0.4882, 0.2757, 0.9926], ["In", 0.7113, 0.9865, 0.0031], ["In", 0.4929, 0.7381, 0.0111], ["In", 0.7063, 0.5541, 0.9899], ["O", 0.1141, 0.7068, 0.8537], ["O", 0.0773, 0.1724, 0.5321], ["B", 0.0049, 0.6638, 0.6013], ["B", 0.7987, 0.1795, 0.5242], ["O", 0.8209, 0.5134, 0.9396], ["Hf", 0.5679, 0.0618, 0.92], ["Hf", 0.7158, 0.9885, 0.719], ["O", 0.3982, 0.395, 0.5352], ["Hf", 0.726, 0.5501, 0.8914], ["B", 0.691, 0.3068, 0.5905], ["O", 0.708, 0.2018, 0.5028], ["Hf", 0.7944, 0.1613, 0.9381], ["O", 0.8178, 0.5843, 0.8414], ["O", 0.3128, 0.7114, 0.8602], ["O", 0.8986, 0.1874, 0.5043], ["O", 0.4178, 0.8982, 0.5384], ["O", 0.0619, 0.0087, 0.5895], ["O", 0.437, 0.31, 0.8711], ["O", 0.297, 0.7669, 0.5113], ["O", 0.396, 0.871, 0.9935], ["O", 0.4765, 0.2089, 0.9319], ["O", 0.8368, 0.8829, 0.7078], ["O", 0.473, 0.1171, 0.5615], ["B", 0.5214, 0.8947, 0.8494], ["B", 0.3835, 0.5222, 0.7138], ["O", 0.6211, 0.4607, 0.6497], ["O", 0.1483, 0.0848, 0.6424], ["O", 0.6136, 0.6912, 0.969], ["Hf", 0.7177, 0.5152, 0.7967], ["B", 0.8047, 0.9016, 0.5334], ["O", 0.3824, 0.2492, 0.4907], ["O", 0.4731, 0.8859, 0.6402], ["B", 0.3266, 0.6933, 0.7445], ["O", 0.6564, 0.129, 0.9705], ["Hf", 0.8661, 0.4698, 0.5434], ["O", 0.8161, 0.9901, 0.9516], ["O", 0.2895, 0.5559, 0.5438], ["O", 0.8509, 0.4196, 0.4859], ["O", 0.2171, 0.5475, 0.8478], ["O", 0.6182, 0.3998, 0.7748], ["O", 0.581, 0.5746, 0.5941], ["Hf", 0.8555, 0.7519, 0.8356], ["O", 0.5455, 0.0703, 0.4959], ["O", 0.7637, 0.0867, 0.6702], ["Hf", 0.4268, 0.0656, 0.8098], ["O", 0.0947, 0.8548, 0.7122], ["Hf", 0.4983, 0.1999, 0.7311], ["B", 0.6038, 0.5635, 0.6341], ["O", 0.0518, 0.9786, 0.5091], ["Hf", 0.6205, 0.6418, 0.5417], ["Hf", 0.5967, 0.7774, 0.9127], ["O", 0.5631, 0.9221, 0.9565], ["B", 0.2059, 0.8436, 0.717], ["O", 0.5807, 0.9126, 0.7092], ["O", 0.123, 0.6508, 0.9803], ["O", 0.2108, 0.7831, 0.9365], ["O", 0.9726, 0.8308, 0.8633], ["O", 0.5539, 0.6053, 0.8897], ["Hf", 0.2814, 0.2136, 0.6533], ["O", 0.1381, 0.0999, 0.971], ["O", 0.2313, 0.2055, 0.5903], ["B", 0.0415, 0.0711, 0.9543], ["B", 0.0828, 0.8145, 0.8622], ["O", 0.1143, 0.6376, 0.469], ["O", 0.3693, 0.6995, 0.6017], ["O", 0.9476, 0.1064, 0.6319], ["O", 0.943, 0.6406, 0.6965], ["O", 0.1474, 0.1046, 0.47], ["O", 0.4774, 0.1233, 0.8706], ["O", 0.4762, 0.5667, 0.5207], ["O", 0.7022, 0.1234, 0.8946], ["B", 0.386, 0.5112, 0.5351], ["O", 0.737, 0.855, 0.828], ["O", 0.2963, 0.6145, 0.9574], ["O", 0.4183, 0.4857, 0.9136], ["O", 0.5198, 0.1145, 0.6765], ["O", 0.7742, 0.5985, 0.544], ["O", 0.607, 0.6279, 0.7982], ["O", 0.2367, 0.7571, 0.7414], ["O", 0.4358, 0.7953, 0.9283], ["B", 0.4567, 0.2176, 0.8914], ["Hf", 0.2974, 0.4159, 0.8624], ["Hf", 0.9512, 0.7827, 0.7251], ["O", 0.223, 0.3421, 0.5087], ["O", 0.4057, 0.9301, 0.848], ["O", 0.6364, 0.0248, 0.5986], ["O", 0.6375, 0.6539, 0.4808], ["O", 0.9149, 0.7536, 0.7815], ["Hf", 0.9281, 0.4858, 0.7147], ["B", 0.1346, 0.0689, 0.5112], ["O", 0.6081, 0.4783, 0.9364], ["O", 0.259, 0.388, 0.9195], ["Hf", 0.5392, 0.3576, 0.8223], ["O", 0.9326, 0.395, 0.9777], ["O", 0.7425, 0.7123, 0.8952], ["Hf", 0.2371, 0.0215, 0.5911], ["O", 0.2794, 0.122, 0.8128], ["O", 0.9822, 0.3251, 0.5474], ["O", 0.2303, 0.3036, 0.8309], ["O", 0.5917, 0.7881, 0.5668], ["B", 0.0481, 0.0703, 0.6247], ["O", 0.8566, 0.94, 0.568], ["O", 0.57, 0.948, 0.8141], ["O", 0.2281, 0.0483, 0.5331], ["O", 0.4411, 0.0509, 0.7494], ["Hf", 0.7953, 0.069, 0.6111], ["O", 0.3634, 0.6326, 0.7124], ["Hf", 0.2478, 0.7079, 0.5662], ["B", 0.438, 0.8917, 0.955], ["B", 0.5492, 0.4241, 0.6784], ["O", 0.7656, 0.3782, 0.5764], ["O", 0.5833, 0.9294, 0.8844], ["B", 0.3338, 0.3307, 0.5118], ["O", 0.0694, 0.4407, 0.7334], ["O", 0.5853, 0.3668, 0.487], ["O", 0.6679, 0.432, 0.8503], ["O", 0.3812, 0.8824, 0.4673], ["O", 0.4305, 0.4789, 0.8272], ["O", 0.0862, 0.7236, 0.5325], ["B", 0.5234, 0.5224, 0.9162], ["Hf", 0.301, 0.8563, 0.8933], ["O", 0.8, 0.1588, 0.5628], ["O", 0.1735, 0.3186, 0.6725], ["O", 0.8914, 0.8209, 0.9692], ["O", 0.4912, 0.2181, 0.7934], ["Hf", 0.0201, 0.8736, 0.5568], ["O", 0.3741, 0.4015, 0.9773], ["O", 0.5985, 0.6561, 0.6559], ["Hf", 0.2024, 0.3502, 0.7286], ["O", 0.6694, 0.1634, 0.7321], ["B", 0.0803, 0.5254, 0.6013], ["O", 0.8454, 0.356, 0.6919], ["O", 0.2872, 0.9071, 0.7008], ["O", 0.9668, 0.5516, 0.5968], ["Hf", 0.5137, 0.1641, 0.6173], ["B", 0.2262, 0.2182, 0.8041], ["O", 0.0038, 0.5502, 0.5149], ["Hf", 0.151, 0.3098, 0.5608], ["B", 0.9807, 0.2258, 0.5278], ["B", 0.214, 0.6565, 0.8538], ["O", 0.7301, 0.9869, 0.7771], ["O", 0.5304, 0.7784, 0.853], ["O", 0.3469, 0.2332, 0.7088], ["O", 0.8661, 0.8305, 0.5099], ["O", 0.3817, 0.6876, 0.7794], ["O", 0.4129, 0.2814, 0.6288], ["O", 0.5931, 0.2832, 0.5722], ["O", 0.3706, 0.9768, 0.9356], ["O", 0.9622, 0.7596, 0.5983], ["O", 0.5774, 0.3256, 0.695], ["Hf", 0.4378, 0.9683, 0.689], ["O", 0.1601, 0.893, 0.8677], ["O", 0.1321, 0.4336, 0.598], ["B", 0.8582, 0.4061, 0.9492], ["O", 0.7047, 0.9336, 0.521], ["O", 0.1205, 0.6331, 0.6062], ["O", 0.8345, 0.5148, 0.7584], ["O", 0.3254, 0.4542, 0.7373], ["B", 0.0683, 0.6405, 0.506], ["O", 0.6995, 0.2394, 0.625], ["B", 0.6826, 0.9305, 0.8062], ["B", 0.3489, 0.4243, 0.9389], ["B", 0.9071, 0.922, 0.9554], ["Hf", 0.4646, 0.6474, 0.8254], ["Hf", 0.5122, 0.7493, 0.6187], ["Hf", 0.7296, 0.2487, 0.6865], ["Hf", 0.5391, 0.2293, 0.5181], ["B", 0.2117, 0.687, 0.9569], ["O", 0.9671, 0.156, 0.947], ["O", 0.1888, 0.8588, 0.5798], ["O", 0.3605, 0.065, 0.6309], ["O", 0.4603, 0.4844, 0.6871], ["O", 0.8073, 0.3216, 0.93], ["O", 0.1776, 0.2349, 0.7686], ["B", 0.3678, 0.855, 0.5064], ["O", 0.011, 0.964, 0.9485], ["Hf", 0.5616, 0.9738, 0.548]]}, "structure_after_r2scan": {"lattice_angstrom": [[12.219, 0.0, 0.0], [0.0, 12.219, 0.0], [0.0, 0.0, 33.697]], "sites_fractional": [["In", 0.9973, 0.0104, 0.4446], ["In", 0.2398, 0.2229, 0.4493], ["In", 0.9828, 0.4906, 0.4525], ["In", 0.2419, 0.7382, 0.453], ["In", 0.4888, 0.9888, 0.4456], ["In", 0.7285, 0.3136, 0.4571], ["In", 0.5282, 0.5116, 0.4593], ["In", 0.7522, 0.7563, 0.4618], ["As", 0.1198, 0.3691, 0.4105], ["As", 0.3757, 0.123, 0.4024], ["As", 0.1244, 0.8706, 0.4077], ["As", 0.378, 0.6156, 0.4129], ["As", 0.6203, 0.3968, 0.3995], ["As", 0.854, 0.1393, 0.4114], ["As", 0.6344, 0.8714, 0.4091], ["As", 0.8718, 0.6336, 0.411], ["In", 0.9934, 0.2436, 0.3636], ["In", 0.2458, 0.9951, 0.361], ["In", 0.9994, 0.7488, 0.3625], ["In", 0.2491, 0.4985, 0.3646], ["In", 0.5024, 0.2524, 0.3606], ["In", 0.7526, 0.0034, 0.3629], ["In", 0.4993, 0.7459, 0.3649], ["In", 0.7598, 0.5117, 0.3602], ["As", 0.125, 0.125, 0.3173], ["As", 0.375, 0.375, 0.3173], ["As", 0.125, 0.625, 0.3173], ["As", 0.375, 0.875, 0.3173], ["As", 0.625, 0.125, 0.3173], ["As", 0.875, 0.375, 0.3173], ["As", 0.625, 0.625, 0.3173], ["As", 0.875, 0.875, 0.3173], ["In", 0.0, 0.0, 0.272], ["In", 0.25, 0.25, 0.272], ["In", 0.0, 0.5, 0.272], ["In", 0.25, 0.75, 0.272], ["In", 0.5, 0.0, 0.272], ["In", 0.75, 0.25, 0.272], ["In", 0.5, 0.5, 0.272], ["In", 0.75, 0.75, 0.272], ["As", 0.125, 0.375, 0.2266], ["As", 0.375, 0.125, 0.2266], ["As", 0.125, 0.875, 0.2266], ["As", 0.375, 0.625, 0.2266], ["As", 0.625, 0.375, 0.2266], ["As", 0.875, 0.125, 0.2266], ["As", 0.625, 0.875, 0.2266], ["As", 0.875, 0.625, 0.2266], ["In", 0.0, 0.25, 0.1813], ["In", 0.25, 0.0, 0.1813], ["In", 0.0, 0.75, 0.1813], ["In", 0.25, 0.5, 0.1813], ["In", 0.5, 0.25, 0.1813], ["In", 0.75, 0.0, 0.1813], ["In", 0.5, 0.75, 0.1813], ["In", 0.75, 0.5, 0.1813], ["As", 0.125, 0.125, 0.136], ["As", 0.375, 0.375, 0.136], ["As", 0.125, 0.625, 0.136], ["As", 0.375, 0.875, 0.136], ["As", 0.625, 0.125, 0.136], ["As", 0.875, 0.375, 0.136], ["As", 0.625, 0.625, 0.136], ["As", 0.875, 0.875, 0.136], ["In", 0.9963, 0.0041, 0.0896], ["In", 0.2574, 0.2442, 0.0895], ["In", 0.9967, 0.4973, 0.0891], ["In", 0.2432, 0.7588, 0.0927], ["In", 0.5004, 0.0001, 0.0891], ["In", 0.751, 0.251, 0.0882], ["In", 0.5127, 0.4873, 0.0922], ["In", 0.755, 0.7482, 0.0912], ["As", 0.1276, 0.3692, 0.0458], ["As", 0.3802, 0.1276, 0.0398], ["As", 0.1265, 0.881, 0.0453], ["As", 0.3713, 0.6155, 0.0588], ["As", 0.63, 0.3843, 0.037], ["As", 0.8632, 0.1172, 0.0425], ["As", 0.6048, 0.8459, 0.0503], ["As", 0.8646, 0.6172, 0.0435], ["In", 0.9982, 0.2517, 0.0016], ["In", 0.2602, 0.9885, 0.9953], ["In", 0.0047, 0.7406, 0.0058], ["In", 0.245, 0.5144, 0.0087], ["In", 0.4848, 0.274, 0.9936], ["In", 0.704, 0.9783, 0.0046], ["In", 0.4555, 0.7123, 0.9985], ["In", 0.7036, 0.5535, 0.9912], ["O", 0.11, 0.7039, 0.8605], ["O", 0.0657, 0.1722, 0.5294], ["B", 0.9848, 0.6598, 0.5992], ["B", 0.7899, 0.174, 0.523], ["O", 0.8131, 0.5065, 0.941], ["Hf", 0.5627, 0.0603, 0.9218], ["Hf", 0.7189, 0.9781, 0.7231], ["O", 0.3884, 0.3935, 0.5383], ["Hf", 0.7194, 0.5402, 0.892], ["B", 0.6866, 0.2945, 0.5911], ["O", 0.6971, 0.1971, 0.5027], ["Hf", 0.7917, 0.1527, 0.9393], ["O", 0.8106, 0.5776, 0.843], ["O", 0.309, 0.71, 0.8657], ["O", 0.8871, 0.1891, 0.5019], ["O", 0.3853, 0.9066, 0.5458], ["O", 0.0487, 0.01, 0.5835], ["O", 0.4327, 0.3111, 0.8721], ["O", 0.2837, 0.7659, 0.5142], ["O", 0.3976, 0.8763, 0.9956], ["O", 0.4739, 0.2106, 0.9327], ["O", 0.84, 0.8734, 0.7131], ["O", 0.459, 0.112, 0.5608], ["B", 0.5209, 0.893, 0.8516], ["B", 0.3784, 0.4931, 0.7177], ["O", 0.5888, 0.4386, 0.6433], ["O", 0.1388, 0.0583, 0.6403], ["O", 0.6053, 0.6813, 0.9683], ["Hf", 0.7118, 0.5113, 0.7973], ["B", 0.7886, 0.8915, 0.5337], ["O", 0.3735, 0.2479, 0.4932], ["O", 0.4748, 0.8689, 0.6484], ["B", 0.3342, 0.6698, 0.7487], ["O", 0.6532, 0.1247, 0.972], ["Hf", 0.8506, 0.467, 0.543], ["O", 0.8143, 0.9828, 0.9542], ["O", 0.2774, 0.5537, 0.5458], ["O", 0.8375, 0.4197, 0.4854], ["O", 0.2134, 0.5469, 0.8513], ["O", 0.6061, 0.4034, 0.7737], ["O", 0.5542, 0.5678, 0.5915], ["Hf", 0.8515, 0.7459, 0.84], ["O", 0.5381, 0.063, 0.4974], ["O", 0.7512, 0.0709, 0.6712], ["Hf", 0.424, 0.0636, 0.813], ["O", 0.0979, 0.8323, 0.7213], ["Hf", 0.4854, 0.1842, 0.7301], ["B", 0.572, 0.5447, 0.6311], ["O", 0.0353, 0.9779, 0.5061], ["Hf", 0.6018, 0.6398, 0.5407], ["Hf", 0.5976, 0.774, 0.9134], ["O", 0.5664, 0.9203, 0.9586], ["B", 0.2078, 0.8096, 0.7227], ["O", 0.5875, 0.892, 0.7194], ["O", 0.1322, 0.646, 0.982], ["O", 0.2173, 0.7939, 0.9443], ["O", 0.968, 0.828, 0.8677], ["O", 0.5492, 0.5994, 0.8901], ["Hf", 0.2631, 0.1869, 0.6538], ["O", 0.1394, 0.0935, 0.9714], ["O", 0.2121, 0.1962, 0.5907], ["B", 0.0407, 0.065, 0.9562], ["B", 0.0782, 0.8121, 0.8677], ["O", 0.1076, 0.631, 0.4692], ["O", 0.3411, 0.7021, 0.607], ["O", 0.9369, 0.0799, 0.6333], ["O", 0.9382, 0.6282, 0.7008], ["O", 0.1291, 0.1062, 0.4666], ["O", 0.4786, 0.1255, 0.8713], ["O", 0.4591, 0.5651, 0.5188], ["O", 0.6995, 0.1169, 0.896], ["B", 0.373, 0.5088, 0.5359], ["O", 0.7355, 0.8516, 0.8316], ["O", 0.3146, 0.6325, 0.9673], ["O", 0.4088, 0.4877, 0.9155], ["O", 0.4981, 0.0861, 0.6789], ["O", 0.7544, 0.5931, 0.5452], ["O", 0.6028, 0.6269, 0.8008], ["O", 0.2345, 0.7054, 0.7361], ["O", 0.4373, 0.7928, 0.9324], ["B", 0.4557, 0.2193, 0.8923], ["Hf", 0.2912, 0.4123, 0.8633], ["Hf", 0.95, 0.768, 0.7301], ["O", 0.2141, 0.3407, 0.5114], ["O", 0.4044, 0.9278, 0.8511], ["O", 0.6221, 0.0169, 0.5977], ["O", 0.6257, 0.6507, 0.4805], ["O", 0.9107, 0.7407, 0.7862], ["Hf", 0.9212, 0.4714, 0.7165], ["B", 0.1178, 0.0685, 0.5076], ["O", 0.5994, 0.4686, 0.9364], ["O", 0.2523, 0.3861, 0.9212], ["Hf", 0.5303, 0.3557, 0.8206], ["O", 0.927, 0.3942, 0.9808], ["O", 0.7401, 0.7032, 0.8974], ["Hf", 0.2287, 0.0115, 0.5845], ["O", 0.2761, 0.1164, 0.8181], ["O", 0.9695, 0.3238, 0.546], ["O", 0.2232, 0.2991, 0.8325], ["O", 0.5619, 0.7833, 0.5666], ["B", 0.038, 0.0518, 0.6221], ["O", 0.8379, 0.933, 0.5679], ["O", 0.5701, 0.9463, 0.8169], ["O", 0.2141, 0.0452, 0.5275], ["O", 0.4358, 0.0381, 0.7536], ["Hf", 0.7833, 0.0629, 0.6111], ["O", 0.395, 0.601, 0.7249], ["Hf", 0.2277, 0.7028, 0.5679], ["B", 0.4441, 0.8954, 0.9573], ["B", 0.5272, 0.3974, 0.6739], ["O", 0.7543, 0.3701, 0.5751], ["O", 0.5811, 0.927, 0.8868], ["B", 0.3248, 0.3284, 0.5147], ["O", 0.0585, 0.4181, 0.7351], ["O", 0.575, 0.3632, 0.4891], ["O", 0.661, 0.4246, 0.8496], ["O", 0.3814, 0.8791, 0.4734], ["O", 0.4226, 0.4781, 0.8279], ["O", 0.0718, 0.7205, 0.5313], ["B", 0.517, 0.5167, 0.9166], ["Hf", 0.3025, 0.858, 0.896], ["O", 0.7955, 0.1474, 0.561], ["O", 0.1539, 0.289, 0.6734], ["O", 0.8901, 0.812, 0.9698], ["O", 0.4814, 0.2155, 0.7925], ["Hf", 0.0017, 0.8711, 0.5535], ["O", 0.3681, 0.4016, 0.9789], ["O", 0.5657, 0.6314, 0.656], ["Hf", 0.1888, 0.3244, 0.7291], ["O", 0.6571, 0.1511, 0.7325], ["B", 0.0594, 0.5203, 0.6011], ["O", 0.833, 0.3449, 0.6941], ["O", 0.2926, 0.8771, 0.7116], ["O", 0.9464, 0.547, 0.5955], ["Hf", 0.4927, 0.1415, 0.6185], ["B", 0.2188, 0.2092, 0.8075], ["O", 0.9893, 0.5482, 0.5141], ["Hf", 0.1359, 0.3046, 0.5619], ["B", 0.9694, 0.2262, 0.5253], ["B", 0.2104, 0.6551, 0.8588], ["O", 0.7334, 0.9863, 0.7812], ["O", 0.5275, 0.776, 0.8554], ["O", 0.33, 0.2119, 0.7098], ["O", 0.8573, 0.8263, 0.5104], ["O", 0.3763, 0.7022, 0.784], ["O", 0.3969, 0.2605, 0.6319], ["O", 0.5866, 0.2665, 0.5754], ["O", 0.3823, 0.9801, 0.936], ["O", 0.9432, 0.7556, 0.5957], ["O", 0.5664, 0.3022, 0.6909], ["Hf", 0.4435, 0.9375, 0.7002], ["O", 0.1569, 0.8896, 0.8738], ["O", 0.1116, 0.4285, 0.5996], ["B", 0.8522, 0.401, 0.9521], ["O", 0.6857, 0.9103, 0.5211], ["O", 0.0992, 0.6285, 0.6057], ["O", 0.8347, 0.4978, 0.7621], ["O", 0.306, 0.4333, 0.7389], ["B", 0.0565, 0.6363, 0.5052], ["O", 0.7108, 0.2287, 0.6248], ["B", 0.6833, 0.9286, 0.8095], ["B", 0.3426, 0.4215, 0.9401], ["B", 0.9054, 0.915, 0.9575], ["Hf", 0.4622, 0.6455, 0.8276], ["Hf", 0.4908, 0.7378, 0.6198], ["Hf", 0.7224, 0.2339, 0.6869], ["Hf", 0.5312, 0.223, 0.5199], ["B", 0.2214, 0.6959, 0.9629], ["O", 0.9659, 0.1492, 0.949], ["O", 0.1673, 0.8538, 0.5785], ["O", 0.3495, 0.0496, 0.6243], ["O", 0.4366, 0.4473, 0.6869], ["O", 0.8034, 0.3139, 0.9339], ["O", 0.1663, 0.2175, 0.7724], ["B", 0.3516, 0.8568, 0.5116], ["O", 0.0097, 0.9573, 0.9523], ["Hf", 0.5441, 0.9647, 0.5484]]}, "definitions": "The barrier for holes is the channel's valence edge less the insulator's, and that for electrons is the insulator's conduction edge less the channel's. By our own rule, the glass's valence edge passes over one filled level for every 20 anions, which in oxides usually puts it 0.2 to 0.7 eV under the highest, and with nitrogen can put it further. Its conduction edge passes over up to as many empty levels that are spread over fewer than ten atoms.", "run_times": ["r²SCAN and HSE06 on the channel's crystal in our DFT code (8 atoms): 52 s on 16 vCPUs (AMD EPYC).", "melt, quench and vibrations of the glass with PET-MAD, 6 runs (110 atoms): 899 to 1,088 s each on 4 vCPUs (Intel Xeon).", "r²SCAN relaxation of the glass in our DFT code, 6 runs (110 atoms): 247 to 1,365 s each on 16 vCPUs (AMD EPYC, Intel Xeon).", "levels of the glass in our DFT code, once with HSE06 and twice with dielectric-dependent PBE0, 6 runs (110 atoms): 320 to 625 s each on 16 vCPUs (AMD EPYC, Intel Xeon).", "melt and quench of the insulator on the channel with PET-MAD, 10 runs (265 atoms): 1,028 to 1,504 s each on 16 vCPUs (AMD EPYC).", "r²SCAN relaxation of the stack in our DFT code, 10 runs (265 atoms): 371 to 854 s each on 16 vCPUs (AMD EPYC, Intel Xeon)."]}